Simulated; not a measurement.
{"formula": "CaAl4O7", "space_group": "Pmn2_1", "property": "effective masses", "method": {"name": "r²SCAN without spin–orbit coupling or phonons, as the bare bands' conductivity masses, averaged over each edge's carriers at 300 K", "program": "The DFT code and BoltzTraP2 26.3.1", "known_error": "We have no test on bands as narrow as its holes', whose masses depend strongly on the functional, and whose real carriers often hop as small polarons, while in our tests the electrons' masses of 12 semiconductors were 8% off HSE06's."}, "notes": ["A carrier's mass is the harmonic mean over directions.", "The distance to the next band is the least at one k-point, among the states within 0.1 eV of the edge.", "Coordinates of k are in the reciprocal axes of the conventional cell.", "The remaining notes are on the crystal's structure and ground state.", "The gap in r²SCAN is typically 20 to 30% too narrow, by our tests."], "values": {"electron_mass_mₑ": 0.47, "electron_masses_by_direction_mₑ": {"along b": 0.45, "along a": 0.47, "along c": 0.48}, "electron_density_of_states_mass_mₑ": 0.46, "effective_density_of_conduction_states_at_300_K_per_cm3": 7.8e+18, "conduction_bottom_at": "Γ", "distance_to_the_next_conduction_band_eV": 0.94, "hole_mass_mₑ": 5.7, "hole_masses_by_direction_mₑ": {"along c": 3.3, "along a": 7.5, "along b": 11}, "hole_density_of_states_mass_mₑ": 7.3, "effective_density_of_valence_states_at_300_K_per_cm3": 5e+20, "valence_top_at": "zone-boundary point k = (0.5, 0.5, 0.5)", "distance_to_the_next_valence_band_eV": 0.0}, "structure": {"cell": {"a": 12.684, "b": 5.12, "c": 4.906}, "sites": [["Ca", "2a", 0, 0.1583, 0], ["Al", "4b", 0.1191, 0.6723, 0.3609], ["Al", "4b", 0.2487, 0.1747, 0.3476], ["O", "2a", 0, 0.7952, 0.2428], ["O", "4b", 0.1323, 0.3427, 0.2716], ["O", "4b", 0.1339, 0.7286, 0.706], ["O", "4b", 0.2233, 0.8588, 0.2026]], "relaxed_in": "r²SCAN", "starting_structure": "a calculated one from the Alexandria database"}, "ground_state": {"method": "r²SCAN", "program": "dft", "energy_above_hull_meV_per_atom": 113, "magnetic_order": "none"}, "notes_on_the_results": {"notes": ["Two bands meet at the valence top, to within 5 meV.", "The remaining notes are on the crystal's structure and ground state.", "Another structure of this formula, a measured one (COD 3500014) in space group C2/c, lies 110 meV per atom below the crystal."]}, "run_times": {"this_property": ["r²SCAN single point with band energies, 5 runs (24 atoms, 32 k-points): from 13 s (bands at 45 k-points) to 29 s (bands at 320 k-points) on 16 vCPUs (AMD EPYC), summing to 1.7 min.", "r²SCAN single point with band energies (24 atoms, 32 k-points, bands at 4 k-points): 13 s on 4 vCPUs (AMD EPYC).", "BoltzTraP2, band interpolation and Boltzmann transport (24 atoms, 8 bands, 277 irreducible k-points): 11 s on 4 vCPUs (AMD EPYC).", "Together these used 29 vCPU-minutes."]}}